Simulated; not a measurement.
{"material": "amorphous SiO₂/largely crystalline HfO₂ with an oxide layer of 75% Te and 25% Dy", "family": "dipole layers between amorphous silica and largely crystalline hafnia", "design": {"dopant": "Te", "codopant": "Dy", "share": 25}, "added_cations_1e14_per_cm2": {"Dy": 1.81, "Te": 5.44}, "method": "Learned potentials made this structure. NEP89 quenched the two films, and PET-MAD relaxed them, and then, with every mass set to 25 u, melted the middle of the stack at 5000 K, held it at 3200 K for 4.5 ps, cooled it to 1400 K in 9 ps and then to 100 K, and relaxed it. r²SCAN in our DFT code at 500 eV (PAW, Γ point, dipole correction) then relaxed it for up to 12 steps, towards 0.12 eV/Å. Atoms tagged 0 stayed where the potentials put them, and those tagged 2 moved as one body. The undoped stacks' and crystalline oxides' values were calculated beforehand in our DFT code, with the same PAW files. A threshold shift is the vacuum step of a blank, which is the same stack with a layer of HfO₂, less this stack's. The learned potential is poor for open 4f shells, so it melted Y in place of Dy, and only the DFT relaxation tells the two apart. There Dy is trivalent, with its 4f electrons held in the core, so their levels are left out of the gap.", "check_against_measurements": "This method missed its check: for six elements, differences between mean shifts were 0.32 V off, where 0.25 was allowed and predicting no change gives 0.44. That supports a large change's direction, and not its size. The other quantities are unchecked. Measured with Dy alone, in other stacks: about −0.25 V from a 1 nm cap, of which an unknown share reached the interface (Van Elshocht et al., Journal of Vacuum Science and Technology B 27, 209, 2009). No measured shift was compared for Te.", "limits": "There is no silicon channel, gate metal or fixed charge, and the layer was put at the interface by hand. The potentials have no explicit long-range electrostatics. PET-MAD's energies favour large dipoles more than r²SCAN's do, so it probably exaggerates differences between layers. The slab's free faces can set its gap. The melt's height is fixed by an assumed volume for each oxide, which the added thickness mostly repeats.", "note": "This is one small glass. Its step scatters from glass to glass by 0.6 to 1.2 V, depending on the layer, so only the mean of many is a prediction. A state's shares are as our DFT code divides it among the atoms, and another division would give other shares.", "caution": "Some of these results are doubtful; see the notes after them.", "zero_of_the_shifts": "The blank only adds HfO₂ to HfO₂, which should shift nothing, yet its vacuum step lies 0.26 ± 0.05 V from that of the stack with no layer, for an unknown cause. So the zero of these shifts is unsure by about that much, and those from the blank were mostly more negative than the measured ones.", "threshold_shift_of_all_cells_V": {"mean": -0.775, "standard_error": 0.076, "cells": 127, "mean_from_the_stack_with_no_layer": -0.503}, "r2SCAN": {"vacuum_step_hafnia_less_silica_eV": -0.692, "slab_gap_eV": 3.203, "highest_filled_state_shares": {"Si": 0.02, "O": 0.77, "Hf": 0.01, "Te": 0.2, "Dy": 0.0}, "lowest_empty_state_shares": {"Si": 0.01, "O": 0.44, "Hf": 0.05, "Te": 0.49, "Dy": 0.01}, "threshold_shift_V": -1.22, "largest_force_left_eV_per_angstrom": 0.112, "dopants": {"Dy": {"effective_coordination_number": 5.61, "oxygen_bond_angstrom": 2.272, "share_of_its_oxygens_on_Si": 0.25, "share_of_its_oxygens_on_Hf": 0.58}, "Te": {"effective_coordination_number": 3.25, "oxygen_bond_angstrom": 1.922, "share_of_its_oxygens_on_Si": 0.26, "share_of_its_oxygens_on_Hf": 0.53}}, "Si_O_Si_bridges": 43, "oxygens_on_one_Si": 10, "O_O_bonds": 0}, "structure_from_the_learned_potentials": {"cell_angstrom": [10.5, 10.5, 30.0], "elements": "Si Si O O O O Si Si O Si Si Si O O Si O O O O O Si Si Si O Si Si O O Si Si O Si O O O O O Si Si O O O O O O O O O O O Si O Si O O O Si O O O Si O O O O O O O O Si Si O O O O O O O O Hf Hf O Hf Hf O O Hf O O Hf Hf O O O Hf O O O O O O O Hf O O Hf Hf Hf Hf O O Hf Hf O O O Hf Hf O O O O O O Hf O O Hf Hf O O O O Hf O O Hf O O O Hf O Hf O O Te O O O O Te Te O O O Te Dy O O Te O Te O O Dy O O", "tags": "01010001011101111101010101100000111011110001101110110101101000011001101012222211222222211221121212121111111222211221222111212212121221111122111111111111111111111111111", "positions_angstrom": [[0.085, 1.847, 6.346], [1.043, 8.136, 9.34], [5.733, 1.923, 9.008], [3.712, 1.892, 12.385], [9.48, 2.924, 5.714], [9.494, 8.159, 6.286], [8.336, 3.964, 6.341], [10.265, 2.364, 11.387], [6.788, 7.422, 6.056], [2.853, 2.95, 11.464], [6.948, 1.665, 10.074], [3.648, 4.523, 16.492], [6.843, 3.628, 5.767], [4.854, 8.986, 12.342], [4.558, 7.733, 11.385], [2.576, 4.418, 12.166], [5.662, 6.594, 11.838], [9.766, 0.832, 11.163], [8.656, 5.58, 6.237], [0.878, 1.474, 18.808], [0.212, 9.227, 6.637], [1.724, 8.453, 12.126], [4.4, 2.756, 8.613], [8.088, 7.308, 12.964], [8.275, 7.118, 6.718], [8.81, 7.395, 9.766], [4.685, 0.092, 14.302], [4.267, 8.167, 5.274], [3.259, 9.254, 6.024], [3.869, 7.798, 8.393], [1.657, 8.867, 5.913], [5.261, 3.991, 6.028], [7.813, 1.667, 16.653], [8.007, 6.296, 10.621], [3.368, 0.814, 19.105], [4.216, 2.88, 5.403], [2.569, 1.61, 14.98], [7.697, 3.25, 12.613], [9.309, 8.289, 13.394], [3.564, 3.124, 9.99], [1.594, 2.156, 5.796], [10.28, 0.24, 6.15], [2.362, 7.375, 8.821], [4.698, 7.965, 9.789], [1.365, 2.309, 11.451], [8.092, 7.309, 8.338], [8.273, 1.538, 9.158], [8.827, 9.752, 12.89], [7.05, 2.881, 11.148], [3.715, 9.208, 7.595], [7.272, 6.252, 12.053], [8.75, 8.883, 10.417], [5.203, 6.975, 5.953], [7.217, 2.352, 13.849], [8.313, 3.641, 7.922], [5.563, 7.741, 19.089], [8.592, 10.216, 11.332], [0.012, 2.103, 7.947], [10.389, 7.028, 9.632], [4.516, 6.73, 7.393], [3.172, 1.799, 6.074], [5.078, 5.465, 5.328], [3.427, 1.845, 7.684], [2.965, 7.356, 11.771], [9.92, 3.37, 10.144], [3.462, 0.288, 5.517], [4.916, 3.97, 7.64], [4.966, 4.033, 13.254], [9.371, 3.004, 12.589], [9.313, 2.744, 8.815], [3.935, 9.291, 13.682], [0.502, 9.185, 8.255], [1.599, 9.953, 16.893], [4.362, 4.3, 22.913], [1.885, 2.545, 24.671], [4.694, 6.05, 24.725], [9.944, 2.543, 24.725], [1.886, 6.048, 24.671], [2.908, 9.564, 21.025], [9.559, 6.003, 19.235], [3.251, 9.547, 23.198], [7.134, 9.549, 24.669], [5.839, 7.796, 24.299], [0.588, 4.292, 24.3], [4.362, 0.798, 22.914], [1.834, 7.798, 22.712], [0.587, 7.794, 24.299], [4.421, 9.658, 17.284], [8.203, 4.082, 18.946], [0.59, 0.793, 24.3], [8.502, 9.546, 23.198], [3.556, 5.925, 17.33], [5.759, 5.949, 20.836], [9.614, 0.794, 22.913], [4.209, 2.705, 19.145], [7.084, 7.794, 22.712], [2.774, 4.556, 15.05], [1.885, 9.545, 24.671], [8.199, 9.49, 21.173], [7.136, 6.049, 24.672], [1.078, 6.739, 16.095], [0.463, 2.572, 20.987], [6.859, 4.228, 20.523], [9.408, 8.117, 15.012], [5.822, 2.36, 20.365], [1.636, 7.799, 20.552], [1.556, 4.349, 20.659], [3.251, 6.049, 23.198], [5.837, 0.796, 24.3], [4.693, 9.546, 24.724], [7.132, 2.545, 24.67], [4.39, 9.466, 19.42], [1.78, 1.382, 16.89], [9.945, 6.044, 24.722], [1.834, 4.296, 22.715], [0.389, 7.609, 18.819], [8.501, 2.543, 23.199], [8.502, 6.044, 23.197], [4.691, 2.55, 24.726], [8.799, 0.678, 19.296], [0.237, 4.324, 19.048], [5.56, 4.397, 18.813], [9.612, 4.292, 22.914], [8.272, 2.54, 21.044], [3.252, 2.549, 23.198], [7.084, 0.796, 22.713], [3.094, 3.156, 17.255], [5.836, 4.298, 24.301], [9.692, 2.545, 19.433], [7.082, 4.298, 22.715], [8.265, 5.99, 20.866], [1.834, 0.799, 22.713], [9.613, 7.795, 22.91], [6.93, 7.835, 20.614], [0.018, 2.108, 16.451], [3.044, 2.504, 21.026], [7.156, 0.655, 20.6], [6.316, 10.427, 18.785], [4.363, 7.798, 22.911], [9.944, 9.544, 24.724], [1.807, 0.903, 20.548], [0.464, 6.108, 20.81], [4.297, 6.088, 19.368], [3.004, 6.228, 21.045], [0.312, 7.899, 12.776], [9.007, 2.056, 15.192], [7.486, 4.845, 12.768], [3.812, 8.134, 14.767], [2.408, 9.558, 13.08], [1.348, 9.018, 10.662], [9.821, 9.357, 18.705], [6.026, 0.198, 16.926], [3.039, 7.896, 19.045], [0.451, 9.647, 20.267], [5.175, 4.407, 16.0], [3.686, 5.301, 13.495], [6.925, 3.771, 16.989], [8.446, 8.023, 19.158], [7.101, 0.31, 10.997], [4.263, 1.998, 14.245], [9.012, 6.137, 17.185], [9.908, 6.231, 15.54], [5.698, 9.569, 20.95], [8.698, 3.876, 15.565], [2.712, 8.091, 16.676], [3.103, 4.375, 19.443], [5.368, 1.923, 17.367]]}, "structure_after_r2SCAN": {"cell_angstrom": [10.5, 10.5, 30.0], "elements": "Si Si O O O O Si Si O Si Si Si O O Si O O O O O Si Si Si O Si Si O O Si Si O Si O O O O O Si Si O O O O O O O O O O O Si O Si O O O Si O O O Si O O O O O O O O Si Si O O O O O O O O Hf Hf O Hf Hf O O Hf O O Hf Hf O O O Hf O O O O O O O Hf O O Hf Hf Hf Hf O O Hf Hf O O O Hf Hf O O O O O O Hf O O Hf Hf O O O O Hf O O Hf O O O Hf O Hf O O Te O O O O Te Te O O O Te Dy O O Te O Te O O Dy O O", "tags": "01010001011101111101010101100000111011110001101110110101101000011001101012222211222222211221121212121111111222211221222111212212121221111122111111111111111111111111111", "positions_angstrom": [[0.085, 1.847, 6.346], [1.048, 8.137, 9.341], [5.733, 1.923, 9.008], [3.865, 1.858, 12.324], [9.48, 2.924, 5.714], [9.494, 8.159, 6.286], [8.336, 3.964, 6.341], [10.344, 2.327, 11.352], [6.788, 7.422, 6.056], [2.925, 2.903, 11.48], [6.958, 1.645, 10.076], [4.011, 4.659, 16.546], [6.843, 3.628, 5.767], [4.91, 8.923, 12.282], [4.601, 7.658, 11.354], [2.621, 4.316, 12.286], [5.709, 6.52, 11.803], [9.793, 0.809, 11.139], [8.656, 5.58, 6.237], [1.351, 1.658, 18.824], [0.212, 9.227, 6.637], [1.779, 8.373, 12.118], [4.4, 2.756, 8.613], [8.118, 7.269, 12.945], [8.275, 7.118, 6.718], [8.83, 7.372, 9.757], [4.757, 0.047, 14.228], [4.267, 8.167, 5.274], [3.259, 9.254, 6.024], [3.869, 7.798, 8.393], [1.657, 8.867, 5.913], [5.261, 3.991, 6.028], [8.24, 1.78, 16.74], [8.056, 6.252, 10.607], [3.845, 0.96, 19.169], [4.216, 2.88, 5.403], [2.893, 1.872, 14.958], [7.824, 3.205, 12.628], [9.357, 8.227, 13.354], [3.589, 3.161, 9.99], [1.594, 2.156, 5.796], [10.28, 0.24, 6.15], [2.362, 7.375, 8.821], [4.73, 7.927, 9.766], [1.444, 2.241, 11.419], [8.092, 7.309, 8.338], [8.277, 1.537, 9.148], [8.889, 9.701, 12.87], [7.116, 2.828, 11.183], [3.715, 9.208, 7.595], [7.321, 6.194, 12.038], [8.771, 8.858, 10.406], [5.203, 6.975, 5.953], [7.421, 2.313, 13.888], [8.313, 3.641, 7.922], [6.036, 7.893, 19.127], [8.622, 10.19, 11.324], [0.012, 2.103, 7.947], [10.407, 7.014, 9.614], [4.516, 6.73, 7.393], [3.172, 1.799, 6.074], [5.078, 5.465, 5.328], [3.427, 1.845, 7.684], [3.006, 7.278, 11.729], [9.969, 3.347, 10.128], [3.462, 0.288, 5.517], [4.916, 3.97, 7.64], [5.032, 3.999, 13.323], [9.498, 3.004, 12.562], [9.313, 2.744, 8.815], [4.046, 9.219, 13.656], [0.502, 9.185, 8.255], [2.066, 10.163, 16.922], [4.84, 4.46, 22.938], [2.363, 2.704, 24.696], [5.172, 6.209, 24.75], [10.422, 2.702, 24.75], [2.364, 6.207, 24.696], [3.373, 9.716, 21.056], [10.036, 6.16, 19.256], [3.729, 9.706, 23.223], [7.612, 9.708, 24.694], [6.317, 7.955, 24.324], [1.066, 4.452, 24.325], [4.84, 0.957, 22.939], [2.312, 7.957, 22.737], [1.065, 7.953, 24.324], [4.876, 9.802, 17.315], [8.653, 4.228, 18.95], [1.068, 0.953, 24.326], [8.98, 9.705, 23.223], [3.94, 6.06, 17.39], [6.225, 6.1, 20.868], [10.092, 0.954, 22.938], [4.663, 2.849, 19.198], [7.562, 7.953, 22.737], [3.001, 4.741, 15.2], [2.363, 9.705, 24.696], [8.675, 9.646, 21.191], [7.614, 6.208, 24.697], [1.399, 7.143, 16.016], [0.927, 2.726, 21.014], [7.332, 4.387, 20.543], [9.499, 8.062, 14.973], [6.301, 2.513, 20.385], [2.11, 7.959, 20.584], [2.017, 4.504, 20.695], [3.729, 6.209, 23.223], [6.315, 0.956, 24.325], [5.171, 9.706, 24.75], [7.61, 2.705, 24.695], [4.859, 9.618, 19.451], [2.157, 1.588, 16.886], [10.423, 6.203, 24.748], [2.312, 4.456, 22.74], [0.875, 7.77, 18.831], [8.979, 2.703, 23.224], [8.98, 6.204, 23.222], [5.169, 2.709, 24.751], [9.296, 0.832, 19.332], [0.709, 4.484, 19.074], [6.013, 4.556, 18.838], [10.09, 4.452, 22.939], [8.745, 2.708, 21.066], [3.73, 2.708, 23.223], [7.562, 0.955, 22.738], [3.494, 3.289, 17.329], [6.314, 4.457, 24.326], [10.152, 2.718, 19.462], [7.56, 4.457, 22.74], [8.734, 6.142, 20.877], [2.312, 0.958, 22.738], [10.091, 7.955, 22.936], [7.404, 7.988, 20.64], [0.375, 2.278, 16.432], [3.508, 2.656, 21.061], [7.633, 0.812, 20.616], [6.813, 10.571, 18.765], [4.841, 7.958, 22.936], [10.422, 9.703, 24.75], [2.272, 1.059, 20.575], [0.927, 6.27, 20.837], [4.762, 6.243, 19.402], [3.472, 6.398, 21.07], [0.357, 7.808, 12.742], [9.346, 2.173, 15.228], [7.553, 4.795, 12.754], [4.06, 8.084, 14.768], [2.481, 9.423, 13.119], [1.383, 8.991, 10.677], [10.286, 9.514, 18.734], [6.433, 0.378, 16.937], [3.511, 8.057, 19.078], [0.912, 9.808, 20.282], [5.511, 4.516, 15.999], [3.762, 5.284, 13.523], [7.272, 3.89, 17.011], [8.934, 8.174, 19.189], [7.127, 0.273, 10.978], [4.573, 1.968, 14.136], [9.484, 6.254, 17.203], [10.328, 6.36, 15.549], [6.177, 9.739, 20.961], [8.969, 3.975, 15.503], [3.119, 8.242, 16.745], [3.574, 4.528, 19.503], [5.791, 2.087, 17.43]]}, "notes_on_the_results": {"known_limit": "Where our DFT code holds a lanthanide's 4f shell in the core, it uses pslibrary's PAW files with an added f projector. That projector was set by agreement with VASP, so a repeat in VASP isn't wholly independent. "}, "run_times": ["melt and quench of 2 cells with the learned potential PET-MAD, 64 runs (167 atoms): 2,079 to 9,464 s each on 4 vCPUs (AMD EPYC, Intel Xeon).", "r²SCAN relaxation in our DFT code, 127 runs (167 atoms): 166 to 764 s each on 16 vCPUs (AMD EPYC, Intel Xeon).", "HSE06 single point in our DFT code, 4 runs (167 atoms): 463 to 773 s each on 16 vCPUs (AMD EPYC)."]}